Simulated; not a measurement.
{"formula": "Li2CrF6", "space_group": "P2_1/c", "property": "band gap", "method": {"name": "HSE06, without phonons or spin–orbit coupling", "program": "dft", "known_error": "In our tests on 44 magnetic insulators of 3d metals, HSE06 missed the measured gap, mostly an edge of absorption, by 0.7 eV on average, and was usually too wide."}, "notes": ["Excitations within a partly filled d shell can absorb light far below this gap.", "Coordinates of k are in the reciprocal axes of the conventional cell.", "The remaining notes are on the crystal's structure and ground state.", "r²SCAN+U can choose the wrong magnetic order, or give one to a crystal that really has none."], "caution": "The crystal's structure or ground state is in some doubt; see the notes after the results.", "values": {"band_gap_eV": 3.15, "gap_type": "direct", "valence_top_at": "Γ", "conduction_bottom_at": "Γ", "least_direct_gap_eV": 3.15, "sizes_of_the_largest_moments_within_atomic_spheres_μB": {"Cr": 1.64}}, "structure": {"cell": {"a": 4.56, "b": 4.562, "c": 9.878, "beta": 116.67}, "sites": [["Li", "4e", 0.3462, -0.0015, 0.3348], ["Cr", "2a", 0, 0, 0], ["F", "4e", 0.0428, 0.6919, 0.349], ["F", "4e", 0.2799, 0.2185, 0.4988], ["F", "4e", 0.348, 0.6941, 0.655]], "relaxed_in": "r²SCAN+U (U = 1 eV on Cr)", "starting_structure": "a calculated one from the Materials Project"}, "ground_state": {"method": "r²SCAN+U", "program": "dft", "energy_above_hull_meV_per_atom": 0, "band_gap_eV": 1.14, "magnetic_order": "ferromagnetic", "kind_of_order_is_decided_in_this_method": false}, "notes_on_the_results": {"notes": ["Both edges belong to the majority spin.", "The valence bands are as high at the zone-boundary point k = (0, 0, 0.5), to within 0.01 eV.", "The remaining notes are on the crystal's structure and ground state.", "The magnetic order is undecided, since the lowest states are too close to rank with confidence."]}, "run_times": {"this_property": ["HSE06 single point with band energies (18 atoms, 60 k-points, bands at 7 k-points, spin-polarised): 2.2 min on 16 vCPUs (Intel Xeon)."]}}